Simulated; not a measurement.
{"formula": "RbSnICl2", "space_group": "P2_1/m", "property": "band gap", "method": {"name": "HSE06, without phonons or spin–orbit coupling, but for the values that name the coupling", "program": "dft", "known_error": "In our tests on 31 oxides and halides of Zn, Cd, Ga, In, Ge, Sn or Sb, HSE06's gap was nearly always narrower than the measured one, by 0.55 eV on average."}, "notes": ["The change that spin–orbit coupling makes to the gap is from HSE06 made self-consistent with it.", "If this is a halide perovskite, its gap with the coupling is far too narrow: in our tests by 0.5 eV with germanium, and in static cubic cells by 1.1 to 2.1 with tin and 1.5 with lead.", "Coordinates of k are in the reciprocal axes of the conventional cell."], "structure": {"cell": {"a": 6.266, "b": 7.057, "c": 8.088, "beta": 103.19}, "sites": [["Rb", "2e", 0.1852, 0.25, 0.3248], ["Sn", "2e", 0.3659, 0.25, 0.8881], ["I", "2e", 0.8394, 0.25, 0.8692], ["Cl", "4f", 0.2963, -0.007, 0.6717]], "relaxed_in": "r²SCAN+rVV10", "starting_structure": "a calculated one, made by putting other elements into a structure from the Materials Project or the Crystallography Open Database and relaxing it with the learned potential PET-OMat"}, "values": {"band_gap_eV": 2.72, "gap_type": "direct", "valence_top_at": "zone-boundary point k = (0.5, 0, −0.5)", "conduction_bottom_at": "zone-boundary point k = (0.5, 0, −0.5)", "least_direct_gap_eV": 2.72, "band_gap_with_spin_orbit_eV": 2.6, "least_direct_gap_with_spin_orbit_eV": 2.6}, "ground_state": {"method": "r²SCAN+rVV10", "program": "dft", "energy_above_hull_meV_per_atom": 15, "band_gap_eV": 2.37, "band_gap_with_spin_orbit_eV": 2.26, "magnetic_order": "none"}, "run_times": {"this_property": ["HSE06 single point with band energies, 2 runs (10 atoms): 8 s (12 k-points, bands at 1 k-point) and 19 s (30 k-points, bands at 4 k-points) on 16 vCPUs (Intel Xeon).", "HSE06+SOC single point with band energies (10 atoms, 12 k-points, bands at 1 k-point): 40 s on 16 vCPUs (AMD EPYC).", "Together these used 18 vCPU-minutes."]}}